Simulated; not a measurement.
{"formula": "BiCu6S6", "space_group": "Cm", "property": "electric field gradients and quadrupole couplings", "method": {"name": "r²SCAN", "program": "dft", "known_error": "In our tests on 74 crystals, 83 quadrupole couplings of various elements lay typically 10% from the measured ones, and within 25% four times in five, though small ones can be far off."}, "notes": ["The gradients are for atoms at rest. Vzz is the tensor's principal value of largest size. A coupling is the size of eQVzz/h, for the isotope's tabulated quadrupole moment Q (Stone, IAEA, INDC(NDS)-0833, 2021, and for Bi arXiv:2503.19488). A site's number counts its element's sites in the structure's order. The gradients are calculated with harder PAW data than usual, which can change the gradients at elements other than Bi by about a tenth.", "Spin–orbit coupling is left out, which can move the gradients at and beside Bi. In our tests it moved some heavy elements' by next to nothing, and Bi's in Bi₂Se₃ by over half."], "caution": "Some of these results are doubtful; see the notes after them.", "values": {"sites": {"Bi": {"Vzz_1e21_V_per_m2": 8.15, "asymmetry": 0.6, "Vzz_axis": "at 60° to its shortest bond (to S)", "isotope": "209Bi", "quadrupole_coupling_size_MHz": 83.1, "highest_NQR_line_MHz": 13.5}, "Cu1": {"Vzz_1e21_V_per_m2": -3.78, "asymmetry": 0.74, "isotope": "63Cu", "quadrupole_coupling_size_MHz": 20.1, "highest_NQR_line_MHz": 10.9}, "Cu2": {"Vzz_1e21_V_per_m2": -3.53, "asymmetry": 0.12, "isotope": "63Cu", "quadrupole_coupling_size_MHz": 18.8, "highest_NQR_line_MHz": 9.4}, "Cu3": {"Vzz_1e21_V_per_m2": 0.55, "asymmetry": 0.14, "isotope": "63Cu", "quadrupole_coupling_size_MHz": 2.92, "highest_NQR_line_MHz": 1.46}, "Cu4": {"Vzz_1e21_V_per_m2": 2.8, "asymmetry": 0.39, "isotope": "63Cu", "quadrupole_coupling_size_MHz": 14.9, "highest_NQR_line_MHz": 7.64}, "Cu5": {"Vzz_1e21_V_per_m2": 3.39, "asymmetry": 0.17, "isotope": "63Cu", "quadrupole_coupling_size_MHz": 18.1, "highest_NQR_line_MHz": 9.07}, "Cu6": {"Vzz_1e21_V_per_m2": -3.36, "asymmetry": 0.38, "isotope": "63Cu", "quadrupole_coupling_size_MHz": 17.9, "highest_NQR_line_MHz": 9.15}, "S1": {"Vzz_1e21_V_per_m2": -3.19, "asymmetry": 0.03, "isotope": "33S", "quadrupole_coupling_size_MHz": 5.35, "highest_NQR_line_MHz": 2.68}, "S2": {"Vzz_1e21_V_per_m2": 1.98, "asymmetry": 0.88, "isotope": "33S", "quadrupole_coupling_size_MHz": 3.32, "highest_NQR_line_MHz": 1.86}, "S3": {"Vzz_1e21_V_per_m2": 5.89, "asymmetry": 0.16, "isotope": "33S", "quadrupole_coupling_size_MHz": 9.89, "highest_NQR_line_MHz": 4.96}, "S4": {"Vzz_1e21_V_per_m2": -4.03, "asymmetry": 0.48, "isotope": "33S", "quadrupole_coupling_size_MHz": 6.76, "highest_NQR_line_MHz": 3.51}, "S5": {"Vzz_1e21_V_per_m2": 5.74, "asymmetry": 0.3, "isotope": "33S", "quadrupole_coupling_size_MHz": 9.63, "highest_NQR_line_MHz": 4.89}, "S6": {"Vzz_1e21_V_per_m2": 5.74, "asymmetry": 0.56, "isotope": "33S", "quadrupole_coupling_size_MHz": 9.64, "highest_NQR_line_MHz": 5.07}}}, "structure": {"cell": {"a": 6.838, "b": 3.739, "c": 18.778, "beta": 91.19}, "sites": [["Bi", "2a", 0, 0, 0], ["Cu", "2a", 0.1221, 0, 0.3505], ["Cu", "2a", 0.3429, 0, 0.4587], ["Cu", "2a", 0.3491, 0, 0.2113], ["Cu", "2a", 0.4572, 0, 0.6847], ["Cu", "2a", 0.6337, 0, 0.5524], ["Cu", "2a", 0.6737, 0, 0.792], ["S", "2a", 0.0247, 0, 0.2409], ["S", "2a", 0.305, 0, 0.5803], ["S", "2a", 0.3318, 0, 0.0885], ["S", "2a", 0.653, 0, 0.4177], ["S", "2a", 0.6678, 0, 0.9109], ["S", "2a", 0.9851, 0, 0.7513]], "relaxed_in": "r²SCAN", "starting_structure": "a calculated one from the Alexandria database"}, "ground_state": {"method": "r²SCAN", "program": "dft", "energy_above_hull_meV_per_atom": 56, "magnetic_order": "none"}, "notes_on_the_results": {"notes": ["By Löwdin's projections, Bi's p orbital along the axis of Vzz holds 0.72 electrons, and the two across it 0.75 each on average. These counts move charge from anions to cations, so they compare only between sites with like neighbours, and to about 0.03 electron. In our tests an imbalance of under 0.2 electron followed the gradient poorly.", "At Cu1, Cu2, Cu3, Cu4, Cu5, Cu6, S1, S2, S3, S4, S5 and S6, a coarser mesh of k-points may change the gradient by up to a quarter, or by 0.04 × 10²¹ V/m² where it is small.", "Where the asymmetry is near 1, Vzz's sign and axis say little."]}, "run_times": {"this_property": ["r²SCAN single point with electric field gradients, 2 runs (13 atoms, 800 eV cutoff): 73 s (392 k-points) and 1.8 min (864 k-points) on 16 vCPUs (AMD EPYC).", "r²SCAN single point (13 atoms, 392 k-points): 34 s on 16 vCPUs (AMD EPYC).", "Together these used 57 vCPU-minutes."]}}